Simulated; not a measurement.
{"formula": "Li(H2SeO3)(HSeO3)", "space_group": "Pc", "property": "an insulator's quasiparticle gap, as photoemission measures it", "method": {"name": "G₀W₀, starting from the crystal as relaxed in r²SCAN", "program": "dft", "settings": {"start": "r²SCAN"}, "as_run": ["G₀W₀ from r²SCAN, by the DFT code, on the structure that r²SCAN relaxed in the DFT code, with the screening's full dependence on frequency and without spin–orbit coupling or phonons."], "by_quantity": ["band gap, least direct gap: G₀W₀ from r²SCAN"], "in_general": "One step of many-body perturbation theory corrects a starting functional's band edges for screened exchange and correlation. Excitons, phonons and spin–orbit coupling, which usually lower absorption edges, are left out. Started from r²SCAN it averaged 0.1 eV above 24 simple solids' measured gaps, and started from HSE06 0.3, scattering by 0.2. From r²SCAN, shallow filled d levels left gaps too narrow, by 1.4 eV in CuCl and 0.5 in ZnO, probably partly because our basis is incomplete. The DFT code calculates the quasiparticle levels. Our own scripts extrapolate them in plane waves and k-points, interpolate the corrections onto the crystal's denser bands, and for heavy atoms may estimate spin–orbit coupling from its effect in r²SCAN."}, "notes": ["G₀W₀ from r²SCAN, by the DFT code, on the structure that r²SCAN relaxed in the DFT code, with the screening's full dependence on frequency and without spin–orbit coupling or phonons."], "structure": {"cell": {"a": 5.46, "b": 7.935, "c": 7.137, "beta": 122.91}, "sites": [["Li", "2a", 0, 0.2395, 0], ["H", "2a", 0.0072, 0.392, 0.6063], ["H", "2a", 0.4996, 0.2269, 0.5605], ["H", "2a", 0.9039, 0.1485, 0.3317], ["Se", "2a", 0.33, 0.1008, 0.7752], ["Se", "2a", 0.6149, 0.3935, 0.2282], ["O", "2a", 0.0764, 0.0247, 0.5226], ["O", "2a", 0.171, 0.2724, 0.8038], ["O", "2a", 0.4164, 0.2904, 0.3009], ["O", "2a", 0.5792, 0.2045, 0.7204], ["O", "2a", 0.8094, 0.2291, 0.1973], ["O", "2a", 0.9015, 0.4801, 0.4811]], "relaxed_in": "r²SCAN", "starting_structure": "a measured one, of the deuterated compound, from the Crystallography Open Database"}, "values": {"band_gap_by_G₀W₀_from_r²SCAN_in_eV": 7.29, "least_direct_gap_by_G₀W₀_from_r²SCAN_in_eV": 7.35, "excess_of_the_least_direct_gap_over_the_band_gap_by_G₀W₀_from_r²SCAN_in_eV": 0.06}, "notes_on_the_results": {"notes": ["Band gap by G₀W₀: 7.29 eV, indirect, from the zone-boundary point k = (0.5, 0, 0) to the zone-boundary point k = (0.5, 0.5, 0). The least direct gap is 7.35 eV, at the zone-boundary point k = (0.5, 0, 0). Here k is in the reciprocal axes of the conventional cell.", "In r²SCAN, G₀W₀'s two edge states lie 4.80 eV apart. With bare exact exchange in place of r²SCAN's exchange and correlation they would lie 13.6 eV apart, so screening takes back 6.3 eV. The quasiparticles' weights Z are 0.79 at the top and 0.83 at the bottom.", "Convergence: 24 k-points, with the screening and the empty bands cut off at 100 eV, give an unconverged 6.98 eV. Extrapolating the mesh, from 12 and 24 points, changes that by −0.01 eV. Extrapolating the basis, by runs with harder PAW files and cutoffs of up to 260 eV on a coarser mesh, and by a remainder that is fitted to higher cutoffs in small cells, changes it by +0.32 eV. The numerical error is about ±0.07 eV, mostly from the basis.", "Spin–orbit coupling changes r²SCAN's gap by under 0.02 eV."], "on_the_method": {"caveats": ["The numerical error is about ±0.07 eV, mostly from the basis."], "uncertainty_of_the_calculation": {"band gap": "0.07 eV"}}}, "run_times": {"this_calculation": ["G₀W₀@r²SCAN quasiparticle energies with their ground state, 4 runs (24 atoms): from 13 s (4 k-points, 663 bands, 100 eV screening cutoff) to 66 s (4 k-points, 1,323 bands, 165 eV screening cutoff) on 4 vCPUs (AMD EPYC), summing to 2.5 min.", "G₀W₀@r²SCAN quasiparticle energies with their ground state, 2 runs (24 atoms): 71 s (24 k-points, 663 bands, 100 eV screening cutoff) and 2.2 min (4 k-points, 2,545 bands, 260 eV screening cutoff) on 16 vCPUs (Intel Xeon).", "r²SCAN single point with band energies, 2 runs (24 atoms, 40 k-points): 9 s (bands at 1 k-point) and 11 s (bands at 13 k-points) on 4 vCPUs (AMD EPYC).", "r²SCAN+SOC single point with band energies (24 atoms, 40 k-points, with a search for the band edges over many further k-points): 39 s on 16 vCPUs (Intel Xeon).", "Together these used 77 vCPU-minutes."]}}